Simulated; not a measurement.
{"formula": "Ca2SF2", "space_group": "P-3m1", "property": "band gap under pressure", "method": {"name": "r²SCAN, from cells of slightly less and more volume with the shape and atoms relaxed, at 0 K", "program": "dft", "known_error": "In our tests of r²SCAN on nine mostly stiff crystals without moments, the gap's dE/d ln V was on average 1.0 eV from the measured one and its dE/dP 7 meV per GPa, though a soft crystal's error per GPa can be many times that."}, "notes": ["The remaining notes are on the crystal's structure and ground state.", "The gap in r²SCAN is typically 20 to 30% too narrow, by our tests."], "values": {"gap_slope_with_pressure_meV_per_GPa": 27.4, "gap_slope_with_log_volume_eV": -1.99, "least_direct_gap_slope_with_log_volume_eV": -2.03, "hydrostatic_bulk_modulus_GPa": 72.6}, "structure": {"cell": {"a": 3.916, "c": 6.498}, "sites": [["Ca", "2d", "1/3", "2/3", 0.2585], ["S", "1a", 0, 0, 0], ["F", "2d", "1/3", "2/3", 0.6185]], "relaxed_in": "r²SCAN", "starting_structure": "a calculated one, made by putting other elements into a structure from the Materials Project or the Crystallography Open Database and relaxing it with the learned potential PET-OMat"}, "ground_state": {"method": "r²SCAN", "program": "dft", "energy_above_hull_meV_per_atom": 35, "band_gap_eV": 4.04, "magnetic_order": "none"}, "notes_on_the_results": {"notes": ["With 2% less and more volume (steps of 0.02 in ln V), and the shape and atoms relaxed, the pressure changes by +1.52 and −1.39 GPa, which is a bulk modulus of 72.6 GPa. Each 1% of volume changes a by 0.38% and c by 0.25%.", "The r²SCAN gap changes by +38 meV when squeezed and by −41 meV when stretched, so dE/d ln V is −1.99 eV and dE/dP is 27.4 meV per GPa.", "The least direct gap changes by +39 meV when squeezed and by −42 meV when stretched, so its dE/d ln V is −2.03 eV and its dE/dP is 27.9 meV per GPa."]}, "run_times": {"this_property": ["r²SCAN relaxation in a fixed cell, 5 runs (5 atoms, 450 k-points): from 7 s (1 step) to 14 s (4 steps) on 4 vCPUs, summing to 50 s.", "r²SCAN single point with band energies, 3 runs (5 atoms, 144 k-points, bands at 51 k-points): 6 s each on 4 vCPUs, summing to 18 s.", "Together these used 4.5 vCPU-minutes."]}}